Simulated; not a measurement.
{"formula": "Ni6IrZn", "space_group": "P4/mmm", "property": "magnetic ground state among collinear orders", "method": {"name": "r²SCAN", "program": "dft", "known_error": "On metals of V to Ni other than oxides and halides in our tests, it told rightly whether a magnet has a net moment or is an antiferromagnet in 82 of 96, made strong magnets' net moments 14% too large on average, and gave moments to 13 of 22 that have no magnetic order. Its competing phases and elements may have used any of our builds. Put on one zero, their energies agreed within 0.13 meV per atom in nine of ten, but about one magnetic run in fifty ended in another state."}, "notes": ["The moments are spins alone, and a site's is that within a sphere whose radius is about 0.4 of its atom's shortest bond.", "A label such as Ni1 counts that element's sites, in the structure's order.", "The values with spin–orbit coupling rest on a further run, with no atom moved and the spins started along c. All the others leave it out.", "Moments that are too large can reverse the polarisation's sign, as they do in iron.", "In our tests r²SCAN made most magnetic metals' net moments too large, a few by over half. A weak moment can be several times too large, and even a large one may not be real.", "The magnetic orders were compared without spin–orbit coupling, which is strong on Ir, and can change which is lowest."], "caution": "Some of these results are doubtful; see the notes after them.", "values": {"magnetic_order": "ferromagnetic", "kind_of_order_is_decided_in_this_method": true, "net_moment_μB_per_formula_unit": 4.76, "magnetisation_T": 0.61, "site_moments_μB": {"Ni1": 0.74, "Ni2": 0.66, "Ni3": 0.73, "Ir": 0.84, "Zn": -0.03}, "spin_polarisation_at_fermi_level_percent": -50, "with_spin_orbit": {"sizes_of_spin_moments_μB": {"Ni": 0.73, "Ir": 0.83}, "net_spin_moment_μB_per_formula_unit": 4.81}, "without_it_on_the_same_k_points": {"sizes_of_spin_moments_μB": {"Ni": {"from": 0.68, "to": 0.8}, "Ir": 0.87}, "net_spin_moment_μB_per_formula_unit": 4.99}, "list_of_orders": [{"order": "parallel spins", "energy_meV_per_magnetic_atom": 0}, {"order": "no moments", "energy_meV_per_magnetic_atom": 53}]}, "structure": {"cell": {"a": 3.578, "c": 7.076}, "sites": [["Ni", "1a", 0, 0, 0], ["Ni", "1b", 0, 0, 0.5], ["Ni", "4i", 0, 0.5, 0.2521], ["Ir", "1c", 0.5, 0.5, 0], ["Zn", "1d", 0.5, 0.5, 0.5]], "relaxed_in": "r²SCAN", "starting_structure": "a calculated one from the Alexandria database"}, "ground_state": {"method": "r²SCAN", "program": "dft", "energy_above_hull_meV_per_atom": 9}, "notes_on_the_results": {"notes": ["By their coarse meshes of k-points, the list's energies can be several meV off.", "The polarisation is averaged over about 0.1 eV, and is negative since it favours the minority spin.", "This is the lowest state found from ten collinear starts. The list's distances and energies, per Ni or Ir atom, are from rougher runs with fewer k-points, on the structure relaxed from parallel spins. With the two compared states relaxed and with the full k-points, the best other state lies 51 meV per Ni or Ir atom higher."]}}